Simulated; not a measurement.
{"formula": "PbAu2S4", "space_group": "I4_1/a", "property": "refractive index and optical absorption", "method": {"name": "r²SCAN by independent particles, moved to HSE06's gap, without excitons, local fields, phonons or spin–orbit coupling", "program": "dft", "known_error": "In our tests on 54 crystals with direct gaps over 1.2 eV, it missed the refractive index measured below the gap by 3% on average, while Abbe numbers were about a quarter too high, and absorption near the edge was often only half the measured."}, "notes": ["The remaining notes are on the crystal's structure and ground state.", "Without spin–orbit coupling, the gap in r²SCAN of a compound of Pb, Bi or Po can be far wider than the real one, as it is in PbTe and Bi₂Te₃."], "caution": "Some of these results are doubtful; see the notes after them.", "values": {"refractive_index_at_long_wavelengths": 3.35, "electronic_permittivity": 11.2, "refractive_index_at_589_nm": 3.84, "refractive_index_at_589_nm_by_polarisation": {"across c": 3.51, "along c": 4.44}, "birefringence_at_long_wavelengths": 0.544, "birefringence_at_589_nm": 0.936, "abbe_number": null, "onset_of_direct_absorption_at_1_per_μm_eV": 1.11, "onset_above_band_gap_eV": 0.42, "onset_of_direct_absorption_at_10_per_μm_eV": 1.8, "direct_absorption_at_589_nm_per_μm": 13, "efficiency_of_an_ideal_solar_cell_0.5_μm_thick_by_direct_absorption_percent": 15.8}, "structure": {"origin_choice": 2, "cell": {"a": 7.188, "c": 12.123}, "sites": [["Pb", "4a", 0, 0.25, 0.125], ["Au", "8d", 0, 0, 0.5], ["S", "16f", 0.1444, 0.0339, 0.3248]], "relaxed_in": "r²SCAN", "starting_structure": "a guess, made by putting other elements into another crystal's structure, and relaxing or resizing it with learned potentials"}, "ground_state": {"method": "r²SCAN", "program": "dft", "energy_above_hull_meV_per_atom": 12, "magnetic_order": "none"}, "notes_on_the_results": {"notes": ["Every transition is moved up by 0.50 eV, which makes the least direct gap 0.99 eV, as in HSE06. The band gap in HSE06 is 0.69 eV, and without phonons nothing is absorbed between the two.", "The transition across r²SCAN's least direct gap, at Γ, is forbidden or nearly so: its Kane energy 2|p|²/m is under 0.01 eV. The first transition at that point whose mean Kane energy is 1 eV or more lies 1.39 eV higher.", "The polarisations' onsets lie close together: their spread, from where one reaches 1 per μm to where all do, is 0.03 eV.", "Up to 8 eV, the mean ε₂, smoothed by 0.1 eV, has peaks of 14 at 3.5 eV and 11 at 4.8 eV.", "Light of 589 nm lies above the direct gap, so the index there is the real part of a complex one, which we haven't tested and which can change fast with the wavelength. The mean index rises by 0.2248 from 656 to 486 nm, for an Abbe number of 12.6, which doesn't count, since the crystal absorbs at or near those wavelengths.", "Sunlight (AM1.5G) offers 60.9 mA/cm² above the band gap of 0.69 eV, of which a film 500 nm thick on a mirror, with no reflection at its front, absorbs 42.2 by direct transitions. With only the radiative loss of a perfect absorber with that gap, a film's efficiency would be 15.8%. With so indirect a gap a real film also absorbs with a phonon's help, as silicon does, and could be far more efficient. That is as uncertain as the absorption near the edge.", "The shift exceeds the gap that it corrects, so the strength of the absorption near the edge is uncertain. If p, d or f levels of Pb and Au form a band edge, spin–orbit coupling mixes them, which can brighten a weak or forbidden transition, though not one that parity forbids.", "The onsets share the error of HSE06's gap. In our tests on 27 semiconductors to which it gave under 1 eV, HSE06 missed the measured gap by 0.2 eV on average."]}, "run_times": {"this_property": ["HSE06 single point with band energies, 2 runs (14 atoms, 4×4×4 k-mesh): 43 s (bands at 1 k-point) and 49 s (bands at 3 k-points) on 16 vCPUs (Intel Xeon).", "r²SCAN single point with independent-particle optics (14 atoms, 5×5×5 k-mesh, 135 bands, k·p interpolation between the k-points): 64 s on 4 vCPUs (Intel Xeon).", "r²SCAN single point with independent-particle optics (14 atoms, 5×5×5 k-mesh, 1 k-point for the optics, 18 empty bands): 25 s on 4 vCPUs (Intel Xeon).", "Together these used 30 vCPU-minutes."]}}